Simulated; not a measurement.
{"property": "hyperfine couplings of a paramagnetic defect, as ESR and ENDOR would see them", "host": "4H-SiC", "formula": "SiC", "defect": "Cl on a site of C next to an interstitial O", "symbol": "Cl_C–O_i", "charge": 0, "spin_S": "1/2", "lies_on": "the quasi-cubic site of C", "method": "Every coupling is calculated by DFT, and not measured, in the plane-wave PAW program VASP 6.6.1 (a patched build), with the tensors as in Szász, Hornos, Marsman and Gali (Phys. Rev. B 88, 075202). Each is under its method's name: the screened hybrid HSE06; DD-PBE0, an unscreened hybrid with a share of 1/ε∞ = 0.151 of exact exchange (with ε∞ from r²SCAN in our DFT code); the meta-GGA r²SCAN; or the GGA PBEsol. With less exact exchange a trapped carrier tends to spread further. The cell has 160 sites, on r²SCAN's lattice from our DFT code, with the Γ point alone, a cutoff of 400 eV and the PAW files C, Cl_GW, O and Si_GW. The starting structure and the spin came from an earlier search over sites, shapes and spins, in r²SCAN and HSE06 in our DFT code. HSE06 relaxed it at that spin, aiming at forces under 0.05 eV/Å. Each method was then made self-consistent at that one structure and spin, from HSE06's orbitals. To show the one k-point's error, which is probably smaller in the hybrids, PBEsol was also run on a 2×2×2 Monkhorst–Pack mesh. The contact term includes VASP's perturbative term for the core's polarisation at C and O, which VASP finds with a GGA's potential in every method. It leaves out the frozen core's polarisation at Cl and Si. The calculation is scalar-relativistic, with no spin–orbit coupling, and so has no g shift and no orbital term. It has no vibrations either. Nuclear spins, moments and abundances are from EasySpin's table, after Stone (IAEA INDC(NDS)-0658 and 0650).", "lab_check": "For nuclei other than transition-metal guests' own, the method passed its check against 73 measured couplings of 45 centres: HSE06's median error in a coupling's size was 7%, with 65 within 30%. DD-PBE0's was 7%, r²SCAN's 10% and PBEsol's 19%. HSE06's median error in 16 measured quadrupole couplings' sizes was 8%, and 58 of 71 centres had the point group of their source's model. Signs weren't checked, and many of the measured values were read from abstracts or from others' tables. Another 8 measured centres have no finished calculation.", "known_error": "In tests in HSE06 on a few centres, the largest coupling of the atom with the most spin changed by up to 7% in a cell twice as large (5 centres, in SiC, AlN, Si₃N₄ and HfO₂), by up to 3% with a higher cutoff and finer grids (9 centres), and by under 1% when relaxed further (10). In the first two of those tests, weaker couplings changed by up to 11% and 6%. All of those were at the Γ point. For five more centres in smaller cells of InGaZnO₄, In₂O₃ and ZnO, three of them at a mean-value point, the higher cutoff and finer grids changed none by over 4%. In narrower gaps the spin reaches further, and the errors are larger: for Se⁺ in Si, in PBEsol, 512 sites on a mesh changed the nearest Si's coupling by about 20%, and a weaker one by over a factor of two. Each PAW file was tested on a few small radicals or free ions, against all-electron X2C in PySCF in the same functional, with the coupling's operator by our own code. Each isotope below has VASP's error in a for the worst test with s-like spin, and for the worst with pure p or d spin, whose a comes from polarisation alone, where there was such a test. Those errors are percentages of the all-electron HSE06 value, and a positive one lies on the side away from zero. With p or d spin, much of r²SCAN's and PBEsol's difference from HSE06 in a is this error in the core's treatment, so b and the atoms' spins compare the functionals more fairly. The field gradients weren't tested in that way. Quadrupole couplings of B, Zn, Ga, Ge and In may be somewhat off. Searching 61 defects again, with three times the random moves, found a lower state at 7 of their 183 stable charges (4%).", "definitions": "Couplings are for H = S·A·I, with the state's whole spin S, and include the sign of the isotope's magnetic moment. The isotropic part a is the contact term. The axial part b is half of the dipolar principal value of largest size, so an axial tensor has a + 2b along its axis and a − b across it. At g = 2, 28.0 MHz splits a line by 1 mT. Vzz is the electric field gradient's principal value of largest size, and η is |Vxx − Vyy|/|Vzz|. In the methods other than HSE06, b and Vzz are from the principal values whose axes lie nearest to HSE06's. An atom's spin is the net spin, in electrons, of all the space that is nearer to it than to any other atom, so a vacancy's is shared among its neighbours. The parts by angular momentum are those within its PAW sphere, which misses much of a diffuse orbital and can take in some of a neighbour's. Places are in Å from the defect's middle. They and the axes are in the Cartesian frame of the primitive cell below. A small v is a vacancy.", "structure_in_HSE06": {"in_words": "One Cl lies 0.62 Å from a 4-fold site of C, with 4 Si at 2.10 to 2.57 Å and 1 O at 2.29 Å. One O lies between the sites, with 3 Si at 1.68 to 1.99 Å. Those two atoms are 2.29 Å apart.", "atoms_as_element_x_y_z_spin": ["Cl 0.87 0.50 -0.55 0.02", "O -0.87 -0.50 0.55 0.00", "Si -1.39 1.10 0.52 0.01", "Si 0.26 -1.76 0.52 0.01", "Si -2.58 -1.50 0.39 0.00", "Si 0.43 0.25 -2.58 0.02", "Si 2.52 1.45 0.58 0.34", "C -2.87 0.28 -0.28 0.00", "C -1.18 -2.63 -0.29 0.00", "C -1.17 1.18 2.36 0.00", "C 0.44 -1.61 2.36 0.00"]}, "spin_on_all_atoms_by_element": {"HSE06": {"C": 0.29, "Cl": 0.02, "O": 0.0, "Si": 0.69}, "DD-PBE0": {"C": 0.29, "Cl": 0.02, "O": 0.0, "Si": 0.69}, "r²SCAN": {"C": 0.29, "Cl": 0.02, "O": 0.0, "Si": 0.69}, "PBEsol": {"C": 0.31, "Cl": 0.02, "O": 0.0, "Si": 0.67}, "PBEsol on the mesh": {"C": 0.31, "Cl": 0.02, "O": 0.0, "Si": 0.67}}, "isotopes": {"³⁵Cl": {"I": "3/2", "γ/2π_MHz/T": 4.177, "Q_barn": -0.0817, "natural_abundance_percent": 75.78, "tests_on_radicals": {"with s-like spin": {"all_electron_a_in_HSE06_MHz": 75.1, "VASP's_error_percent": {"HSE06": 2, "r²SCAN": -10, "PBEsol": 9}}, "with pure p spin": {"all_electron_a_in_HSE06_MHz": -17.0, "VASP's_error_percent": {"HSE06": -28, "r²SCAN": 82, "PBEsol": -97}}, "VASP's_error_in_b_in_HSE06_percent": 0}}, "¹⁷O": {"I": "5/2", "γ/2π_MHz/T": -5.774, "Q_barn": -0.0256, "natural_abundance_percent": 0.038, "tests_on_radicals": {"with s-like spin": {"all_electron_a_in_HSE06_MHz": -275, "VASP's_error_percent": {"HSE06": 3, "r²SCAN": 15, "PBEsol": 6}}, "with pure p spin": {"all_electron_a_in_HSE06_MHz": -58.8, "VASP's_error_percent": {"HSE06": 5, "r²SCAN": 69, "PBEsol": 19}}, "VASP's_error_in_b_in_HSE06_percent": 2}}, "²⁹Si": {"I": "1/2", "γ/2π_MHz/T": -8.465, "natural_abundance_percent": 4.6832, "tests_on_radicals": {"with s-like spin": {"all_electron_a_in_HSE06_MHz": -416, "VASP's_error_percent": {"HSE06": 1, "r²SCAN": -5, "PBEsol": 2}}, "with pure p spin": {"all_electron_a_in_HSE06_MHz": -145, "VASP's_error_percent": {"HSE06": 3, "r²SCAN": -15, "PBEsol": 8}}, "VASP's_error_in_b_in_HSE06_percent": -1}}, "¹³C": {"I": "1/2", "γ/2π_MHz/T": 10.708, "natural_abundance_percent": 1.07, "tests_on_radicals": {"with s-like spin": {"all_electron_a_in_HSE06_MHz": 288, "VASP's_error_percent": {"HSE06": 1, "r²SCAN": 9, "PBEsol": 5}}, "with pure p spin": {"all_electron_a_in_HSE06_MHz": 83.2, "VASP's_error_percent": {"HSE06": 5, "r²SCAN": 40, "PBEsol": 19}}, "VASP's_error_in_b_in_HSE06_percent": 3}}}, "about_the_shells": "No symmetry was imposed on the runs. The approximate point group has those of the crystal's operations that keep the nearby atoms within 0.07 Å (0.2 Å in a flexible network, if its bonds match), and the main spins and their couplings within 15%, in HSE06 or on a mesh if one was run. Spins and tensors are averaged over it, since the supercell and its k-point often have less symmetry than the defect. Where they split like nuclei by more than that, the group found is too low. A shell is the nuclei of one element that lie about as far from the defect's middle and whose principal values match within about 5% of the largest, by symmetry or by chance. Its values are their mean, and its place, neighbours and axis are those of one of them. Only the defect's own atoms, those with the most spin and the most strongly coupled are given, and none that lies nearly as close to the defect's image in the next cell. The values are for one frozen structure, whose spin can be gathered on fewer atoms than ESR finds. A real centre that hops or tunnels between like distortions shows their average, and one on another of the host's sites may differ.", "approximate_point_group": "Cs", "shells": [{"nucleus": "³⁵Cl", "count": 1, "role": "the defect's own", "place_Å": "0.87 0.50 -0.55", "from_the_nearest_atom_with_the_most_spin_Å": 2.21, "neighbours": "2 Si at 2.10 to 2.21 Å and 1 O at 2.29 Å", "spin_on_each_atom": {"HSE06": 0.02, "DD-PBE0": 0.02, "r²SCAN": 0.019, "PBEsol": 0.02, "PBEsol on the mesh": 0.025}, "spin_in_its_sphere_in_HSE06": {"s": 0.008, "p": 0.002, "d": 0.005}, "isotropic_a_MHz": {"HSE06": 78.9, "DD-PBE0": 80.6, "r²SCAN": 76.1, "PBEsol": 85.1, "PBEsol on the mesh": 89.5}, "axial_b_MHz": {"HSE06": 0.59, "DD-PBE0": 0.51, "r²SCAN": 0.45, "PBEsol": 0.38, "PBEsol on the mesh": 0.52}, "principal_values_in_HSE06_MHz": [80.1, 78.5, 78.1], "axis_of_b_in_HSE06": "0.86 0.50 0.08", "quadrupole_coupling_eQVzz/h_MHz": {"HSE06": -28.6, "DD-PBE0": -28.6, "r²SCAN": -28.7, "PBEsol": -28.0, "PBEsol on the mesh": -27.3}, "η_in_HSE06": 0.14}, {"nucleus": "¹⁷O", "count": 1, "role": "the defect's own", "place_Å": "-0.87 -0.50 0.55", "from_the_nearest_atom_with_the_most_spin_Å": 3.91, "neighbours": "3 Si at 1.68 to 1.99 Å", "spin_on_each_atom": {"HSE06": 0.001, "DD-PBE0": 0.001, "r²SCAN": 0.001, "PBEsol": 0.002, "PBEsol on the mesh": 0.002}, "spin_in_its_sphere_in_HSE06": {"p": 0.001}, "isotropic_a_MHz": {"HSE06": -2.34, "DD-PBE0": -2.66, "r²SCAN": -2.33, "PBEsol": -3.61, "PBEsol on the mesh": -3.72}, "core's_part_of_a_in_HSE06_MHz": 0.05, "axial_b_MHz": {"HSE06": -0.17, "DD-PBE0": -0.19, "r²SCAN": -0.18, "PBEsol": -0.26, "PBEsol on the mesh": -0.27}, "principal_values_in_HSE06_MHz": [-2.68, -2.29, -2.05], "axis_of_b_in_HSE06": "-0.25 -0.15 0.96", "quadrupole_coupling_eQVzz/h_MHz": {"HSE06": 4.8, "DD-PBE0": 4.74, "r²SCAN": 4.74, "PBEsol": 4.49, "PBEsol on the mesh": 4.51}, "η_in_HSE06": 0.82}, {"nucleus": "²⁹Si", "count": 1, "role": "the one with the most spin in HSE06", "place_Å": "2.52 1.45 0.58", "neighbours": "3 C at 1.85 Å, 1 Cl at 2.21 Å and 2 Si at 2.59 Å", "spin_on_each_atom": {"HSE06": 0.337, "DD-PBE0": 0.322, "r²SCAN": 0.337, "PBEsol": 0.274, "PBEsol on the mesh": 0.276}, "spin_in_its_sphere_in_HSE06": {"s": 0.021, "p": 0.133, "d": 0.018}, "isotropic_a_MHz": {"HSE06": -177, "DD-PBE0": -166, "r²SCAN": -198, "PBEsol": -147, "PBEsol on the mesh": -128}, "axial_b_MHz": {"HSE06": -46.1, "DD-PBE0": -44.3, "r²SCAN": -45.7, "PBEsol": -38.3, "PBEsol on the mesh": -39.5}, "principal_values_in_HSE06_MHz": [-269, -131, -131], "axis_of_b_in_HSE06": "0.81 0.47 0.35"}, {"nucleus": "¹³C", "count": 2, "place_Å": "1.99 3.01 -0.26", "from_the_nearest_atom_with_the_most_spin_Å": 1.85, "neighbours": "4 Si at 1.85 to 1.89 Å", "spin_on_each_atom": {"HSE06": 0.037, "DD-PBE0": 0.036, "r²SCAN": 0.036, "PBEsol": 0.034, "PBEsol on the mesh": 0.032}, "spin_in_its_sphere_in_HSE06": {"s": 0.008, "p": 0.007}, "isotropic_a_MHz": {"HSE06": 59.4, "DD-PBE0": 58.7, "r²SCAN": 62.8, "PBEsol": 55.9, "PBEsol on the mesh": 46.5}, "core's_part_of_a_in_HSE06_MHz": 0.22, "axial_b_MHz": {"HSE06": 1.93, "DD-PBE0": 1.84, "r²SCAN": 1.91, "PBEsol": 1.58, "PBEsol on the mesh": 1.7}, "principal_values_in_HSE06_MHz": [63.2, 57.8, 57.1], "axis_of_b_in_HSE06": "0.61 -0.58 0.54"}, {"nucleus": "²⁹Si", "count": 1, "place_Å": "0.39 0.22 2.90", "from_the_nearest_atom_with_the_most_spin_Å": 3.38, "neighbours": "4 C at 1.90 to 1.91 Å", "spin_on_each_atom": {"HSE06": 0.017, "DD-PBE0": 0.017, "r²SCAN": 0.017, "PBEsol": 0.016, "PBEsol on the mesh": 0.015}, "spin_in_its_sphere_in_HSE06": {"s": 0.006, "p": 0.007, "d": 0.001}, "isotropic_a_MHz": {"HSE06": -53.5, "DD-PBE0": -54.3, "r²SCAN": -55.8, "PBEsol": -55.5, "PBEsol on the mesh": -58.2}, "axial_b_MHz": {"HSE06": -2.35, "DD-PBE0": -2.22, "r²SCAN": -2.35, "PBEsol": -1.85, "PBEsol on the mesh": -1.76}, "principal_values_in_HSE06_MHz": [-58.2, -51.4, -51.0], "axis_of_b_in_HSE06": "0.82 0.47 -0.32"}, {"nucleus": "¹³C", "count": 2, "place_Å": "6.60 0.23 -0.24", "from_the_nearest_atom_with_the_most_spin_Å": 4.34, "neighbours": "4 Si at 1.87 to 1.89 Å", "spin_on_each_atom": {"HSE06": 0.014, "DD-PBE0": 0.014, "r²SCAN": 0.014, "PBEsol": 0.014, "PBEsol on the mesh": 0.014}, "spin_in_its_sphere_in_HSE06": {"s": 0.004, "p": 0.006}, "isotropic_a_MHz": {"HSE06": 32.0, "DD-PBE0": 32.7, "r²SCAN": 32.0, "PBEsol": 34.1, "PBEsol on the mesh": 31.8}, "core's_part_of_a_in_HSE06_MHz": -0.24, "axial_b_MHz": {"HSE06": 1.07, "DD-PBE0": 1.05, "r²SCAN": 1.06, "PBEsol": 0.94, "PBEsol on the mesh": 1.04}, "principal_values_in_HSE06_MHz": [34.1, 30.9, 30.9], "axis_of_b_in_HSE06": "0.89 -0.35 -0.29"}, {"nucleus": "²⁹Si", "count": 2, "place_Å": "6.57 0.23 2.91", "from_the_nearest_atom_with_the_most_spin_Å": 4.83, "neighbours": "4 C at 1.87 to 1.89 Å", "spin_on_each_atom": {"HSE06": 0.009, "DD-PBE0": 0.009, "r²SCAN": 0.01, "PBEsol": 0.009, "PBEsol on the mesh": 0.009}, "spin_in_its_sphere_in_HSE06": {"s": 0.003, "p": 0.004}, "isotropic_a_MHz": {"HSE06": -27.5, "DD-PBE0": -27.4, "r²SCAN": -29.1, "PBEsol": -26.9, "PBEsol on the mesh": -28.3}, "axial_b_MHz": {"HSE06": -1.47, "DD-PBE0": -1.42, "r²SCAN": -1.54, "PBEsol": -1.26, "PBEsol on the mesh": -1.12}, "principal_values_in_HSE06_MHz": [-30.4, -26.1, -25.9], "axis_of_b_in_HSE06": "0.81 -0.47 0.36"}, {"nucleus": "²⁹Si", "count": 2, "caution": "Some of these results are doubtful; see the notes after them.", "place_Å": "3.53 3.83 0.40", "from_the_nearest_atom_with_the_most_spin_Å": 2.59, "neighbours": "4 C at 1.87 to 1.90 Å and 1 Si at 2.59 Å", "spin_on_each_atom": {"HSE06": 0.059, "DD-PBE0": 0.058, "r²SCAN": 0.058, "PBEsol": 0.052, "PBEsol on the mesh": 0.05}, "spin_in_its_sphere_in_HSE06": {"s": 0.002, "p": 0.003, "d": 0.015}, "isotropic_a_MHz": {"HSE06": -20.4, "DD-PBE0": -21.4, "r²SCAN": -17.9, "PBEsol": -25.4, "PBEsol on the mesh": -14.0}, "axial_b_MHz": {"HSE06": -1.64, "DD-PBE0": -1.69, "r²SCAN": -1.48, "PBEsol": -1.71, "PBEsol on the mesh": -1.77}, "principal_values_in_HSE06_MHz": [-23.7, -19.0, -18.6], "axis_of_b_in_HSE06": "0.21 0.93 -0.29", "notes_on_the_results": {"caution": ["Between the one k-point and the mesh, PBEsol differs by over a third in this shell's largest hyperfine coupling, so every method is rough there."]}}], "agreement_between_methods": {"about": "Each is against HSE06. The overlap is 1 − Σ|s − s′|/Σ(|s| + |s′|) over all atoms, and is 1 where their spins are the same. The counts and the mean are over the shells above that have a principal value of 5 MHz or more in HSE06, and the mean is of the changes' sizes, in the principal value whose axis lies nearest to that of HSE06's largest.", "DD-PBE0": {"overlap_of_the_atoms'_spins": 0.98, "shells_with_the_same_sign_of_a": "7 of 7", "same_strongest_shell": true, "mean_change_in_the_largest_principal_value_percent": 2}, "r²SCAN": {"overlap_of_the_atoms'_spins": 0.99, "shells_with_the_same_sign_of_a": "7 of 7", "same_strongest_shell": true, "mean_change_in_the_largest_principal_value_percent": 5}, "PBEsol": {"overlap_of_the_atoms'_spins": 0.91, "shells_with_the_same_sign_of_a": "7 of 7", "same_strongest_shell": true, "mean_change_in_the_largest_principal_value_percent": 9}}, "host_crystal": {"space_group": "P6_3mc", "primitive_cell_Å": ["3.0779 0.0000 0.0000", "-1.5390 2.6655 0.0000", "0.0000 0.0000 10.0772"], "supercell_matrix": [[0, 4, 0], [2, -1, -1], [-5, -2, 0]], "nearest_image_Å": 12.3}, "run_times": ["a rough start in PBEsol or PBEsol+U, an HSE06 relaxation, and the couplings in HSE06 and then in the three other methods, and in PBEsol on a mesh, in VASP (161 atoms): 3,774 s on 16 vCPUs (AMD EPYC)."]}